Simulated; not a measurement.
{"formula": "BaSrAu2As2", "space_group": "P-3m1", "property": "plasma frequency and Fermi velocity", "method": {"name": "r²SCAN+rVV10", "program": "The DFT code and BoltzTraP2 26.3.1", "known_error": "In our tests on 28 metals, its plasma frequencies missed the measured ones by 13% in the median and were mostly too high, most of all in the magnets Fe and FeSn, at 1.7 and 2.6 times the measured."}, "caution": "Some of these results are doubtful; see the notes after them.", "values": {"plasma_frequency_eV": null, "rms_fermi_velocity_1e5_m_per_s": null, "resistivity_times_mean_free_path_1e-16_ohm_m2": null}, "structure": {"cell": {"a": 4.513, "c": 8.721}, "sites": [["Ba", "1a", 0, 0, 0], ["Sr", "1b", 0, 0, 0.5], ["Au", "2d", "1/3", "2/3", 0.2653], ["As", "2d", "1/3", "2/3", 0.7411]], "relaxed_in": "r²SCAN+rVV10", "starting_structure": "a calculated one from the Open Quantum Materials Database"}, "ground_state": {"method": "r²SCAN+rVV10", "program": "dft", "energy_above_hull_meV_per_atom": 0, "magnetic_order": "none"}, "notes_on_the_results": {"notes": ["The sums over the Fermi surface are at 300 K, without spin–orbit coupling. The plasma frequency is Drude's, unscreened. All electrons are taken to have one mean free path λ, which isn't calculated. Correlations that make electrons heavier are left out. The figures below failed a check, so they are only a guide, and aren't given as values.", "The plasma frequency is 1.38 eV in the ab plane and 0.37 along c, with a root mean square of 1.15. The root-mean-square velocity is 6.51 × 10⁵ m/s. On their own k-mesh, these sums have 0.031 states per eV and atom at the Fermi level.", "The resistivity times λ is 189 × 10⁻¹⁶ Ω m² in the ab plane and 1400 along c, with a harmonic mean of 266. A product of over 999 isn't given as a value, since it is only rough, and the k-mesh's noise can make it far too low.", "These figures aren't settled: between the two densest k-meshes that were used, the lowest, the middle and the highest plasma frequency differ by 0.02, 0.10 and 0.10 eV, and their root mean square by 7%.", "A check of the slopes at some points suggests that the interpolation makes the plasma frequency about 6% too low."]}, "run_times": {"this_property": ["r²SCAN+rVV10 single point with band energies (6 atoms, 375 k-points, bands at 69 k-points): 14 s on 4 vCPUs (AMD EPYC).", "r²SCAN+rVV10 single point with band energies, 5 runs (6 atoms, 375 k-points): from 9 s (bands at 320 k-points) to 19 s (bands at 1,103 k-points) on 16 vCPUs (AMD EPYC), summing to 66 s.", "BoltzTraP2, band interpolation and Boltzmann transport, 4 runs (6 atoms, 5 bands): from 4 s (69 irreducible k-points) to 9 s (1,103 irreducible k-points) on 4 vCPUs (AMD EPYC), summing to 21 s.", "BoltzTraP2, band interpolation and Boltzmann transport, 2 runs (6 atoms, 5 bands): 48 s (3,171 irreducible k-points) and 10 min (8,880 irreducible k-points) on 32 vCPUs (AMD EPYC).", "r²SCAN+rVV10 single point with band energies, 10 runs (6 atoms, 375 k-points): from 9 s (bands at 320 k-points) to 23 s (bands at 1,776 k-points) on 16 vCPUs (AMD EPYC), summing to 3.0 min.", "Together these used 7.1 vCPU-hours."]}}